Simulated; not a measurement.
{"formula": "ZrAgSn", "space_group": "Pnma", "property": "optical response and colour of a metal", "method": {"name": "r²SCAN", "program": "dft", "known_error": "In our tests on 21 metals, its reflectance near 633 nm missed the measured one by 4 percentage points in the median, but by 19 to 28 in copper, TiN and AuAl₂, and in an earlier test by 38 in VN."}, "notes": ["The spectrum is that of independent particles, without local fields or spin–orbit coupling. The free electrons' damping isn't calculated, but taken as 0.1 eV. The transitions between bands are smeared by 0.1 eV, and their lifetimes, which would smooth peaks and dips, are left out.", "A reflectance is a flat surface's at normal incidence, and the colour is that of its mirror reflection in daylight. They and ε are means over polarisations. The film is free-standing and has that mean ε, and the sunlight is AM1.5G. The sphere is far smaller than the wavelength, and a value for a range is a mean over photon energy.", "r²SCAN puts the filled d bands of Ag too high, so any transitions from them begin too low, in a true metal by some tenths of an eV.", "The lowest plasmon is taken as the first energy at which ε₁ rises through zero with an ε₂ under 2, or under 5 if that zero is sharp. The strongest peak of energy loss can lie far higher. Over 8 eV ε₁ often grazes zero, so the plasmon can be many eV wide, and another zero could have counted. Its energy hasn't been tested against measurement."], "structure": {"cell": {"a": 6.648, "b": 4.605, "c": 8.139}, "sites": [["Zr", "4c", 0.0082, 0.25, 0.2257], ["Ag", "4c", 0.1903, 0.25, 0.5801], ["Sn", "4c", 0.2525, 0.25, 0.9105]], "relaxed_in": "r²SCAN", "starting_structure": "a calculated one from the Open Quantum Materials Database"}, "values": {"unscreened_plasma_energy_of_free_electrons_eV": 2.76, "least_unscreened_plasma_energy_over_polarisations_eV": 2.06, "polarisation_of_plasmon_and_onset": "along a", "lowest_plasmon_eV": 13.93, "interband_onset_eV": null, "reflectance_percent": {"450 nm": 47, "550 nm": 46, "633 nm": 47, "650 nm": 48}, "permittivity_at_633_nm": {"ε1": 6.0, "ε2": 17}, "interband_ε2": {"0.5 eV": 35, "0.75 eV": 29, "1 eV": 28, "1.25 eV": 26, "1.5 eV": 21, "2 eV": 17, "3 eV": 16, "5 eV": 10}, "colour_CIELAB": {"L*": 74, "a*": 0, "b*": -1, "C*": 1}, "sunlight_absorbed_by_an_opaque_piece_percent": 49, "daylight_through_a_10_nm_film_percent": 26, "width_of_hyperbolic_range_eV": 0.0, "absorption_of_a_small_sphere_in_water_um2_per_um3": {"400 to 700 nm": 12, "700 to 1350 nm": 5.2}, "mean_interband_ε2_from_800_to_2500_nm": 28}, "ground_state": {"method": "r²SCAN", "program": "dft", "energy_above_hull_meV_per_atom": 90, "magnetic_order": "none"}, "notes_on_the_results": {"notes": ["The free electrons' plasma energy is 2.76 eV (3.7 along a, 2.1 along b and 2.1 along c). The plasmon is given for light polarised along a, where the crystal conducts best. That polarisation's ε₁ first rises through zero at 0.71 eV, but with an ε₂ of 25 that is too damped to count as a plasmon. The lowest zero that is sharp, or has little loss, is the plasmon at 13.93 eV.", "For light polarised along a, the ε₂ of the transitions between bands is already over 1 at 0.3 eV, the lowest energy that is looked at, so no onset is given. A clear window, in which it stays under 1 just above the plasmon, is looked for only where the plasmon lies under 5 eV.", "At 633 nm, depending on the polarisation, it reflects 50% along a, 46% along b and 45% along c, a contrast of 5 points.", "The absorption of a small sphere of it in water has no strong, clear peak between 0.5 and 5 eV, but rises to 53 μm² per μm³ by 5 eV. The sphere's plasmon needs ε₁ near −3.5 and a small ε₂.", "From 3.68 eV to 4.84 eV, ε₁ is negative for one polarisation and positive for another, and that is the widest of several such stretches. But to count as hyperbolic it has to be larger in size than ε₂ in both, and no such range is 0.05 eV wide. Within that stretch it comes nearest at 4.64 eV, where ε is 1.8 + 12i along a, −3.3 + 11i along b and −3.8 + 11i along c."]}, "run_times": {"this_property": ["r²SCAN single point with independent-particle optics (12 atoms, 240 k-points, 120-point k-mesh for the optics, 184 bands, k·p interpolation between the k-points): 95 s on 4 vCPUs (AMD EPYC)."]}}